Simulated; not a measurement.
{"formula": "Rb4MgU3O12", "space_group": "Im-3m", "property": "spin–orbit splittings at the band edges", "method": {"name": "r²SCAN with spin–orbit coupling", "program": "dft", "known_error": "In our tests on 11 semiconductors with no atom heavier than tellurium, r²SCAN's split-off energies were typically 5% under the measured ones (in Carrier and Wei, arXiv:cond-mat/0403409), while its gaps are usually too narrow, and its spin splittings have had only one test against measurement (Sakano et al., arXiv:1205.3005)."}, "notes": ["The bands, and so the gap, were made self-consistent with spin–orbit coupling, with no atom moved.", "The crystal has an inversion, which with time reversal keeps every level twofold, so no band's spins are split.", "The remaining notes are on the crystal's structure and ground state.", "Where empty 5f levels set the gap, that in r²SCAN can be far narrower than a hybrid functional's, and we haven't tested it against measurement.", "With spin–orbit coupling a gap in r²SCAN is usually too narrow, so it needn't be nearer the real one than the gap without."], "caution": "Some of these results are doubtful; see the notes after them.", "values": {"r²SCAN_gap_without_the_coupling_eV": 2.4, "r²SCAN_gap_with_the_coupling_eV": 1.8, "valence_top_at": "Γ", "conduction_bottom_at": "H", "valence_spin_splitting_meV": 0, "valence_spin_splitting_coefficient_α_eV_Å": 0, "conduction_spin_splitting_meV": 0, "conduction_spin_splitting_coefficient_α_eV_Å": 0}, "structure": {"cell": {"a": 8.558}, "sites": [["Rb", "8c", 0.25, 0.25, 0.25], ["Mg", "2a", 0, 0, 0], ["U", "6b", 0, 0.5, 0.5], ["O", "12d", 0.25, 0, 0.5], ["O", "12e", 0.2684, 0, 0]], "relaxed_in": "r²SCAN", "starting_structure": "a calculated one from the Alexandria database"}, "ground_state": {"method": "r²SCAN", "program": "dft", "energy_above_hull_meV_per_atom": 32, "magnetic_order": "none"}, "notes_on_the_results": {"notes": ["Without the coupling, the valence edge at N has three levels within 103 meV. With it, the second pair of levels there lies 198 meV lower than the first, and the third 322 meV lower. The closest fit to one threefold level has a split-off energy of 212 meV. That doesn't count as a value, since the fit misses one of the levels by 74 meV.", "Without the coupling, the conduction edge at H has three levels within 46 meV. With it, the second pair of levels there lies 141 meV higher than the first, and the third 141 meV higher. The closest fit to one threefold level has a split-off energy of 135 meV. That doesn't count as a value, since they may be unrelated f levels of U."]}, "run_times": {"this_property": ["r²SCAN+SOC single point with band energies (20 atoms, 3×3×3 k-mesh, with a search for the band edges over many further k-points): 15 s on 16 vCPUs (Intel Xeon)."]}}